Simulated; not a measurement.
{"formula": "YTaIr", "space_group": "Imma", "property": "optical response and colour of a metal", "method": {"name": "r²SCAN", "program": "dft", "known_error": "In our tests on 21 metals, its reflectance near 633 nm missed the measured one by 4 percentage points in the median, but by 19 to 28 in copper, TiN and AuAl₂, and in an earlier test by 38 in VN."}, "notes": ["The spectrum is that of independent particles, without local fields or spin–orbit coupling. The free electrons' damping isn't calculated, but taken as 0.1 eV. The transitions between bands are smeared by 0.1 eV, and their lifetimes, which would smooth peaks and dips, are left out.", "A reflectance is a flat surface's at normal incidence, and the colour is that of its mirror reflection in daylight. They and ε are means over polarisations. The film is free-standing and has that mean ε, and the sunlight is AM1.5G. The sphere is far smaller than the wavelength, and a value for a range is a mean over photon energy.", "The lowest plasmon is taken as the first energy at which ε₁ rises through zero with an ε₂ under 2, or under 5 if that zero is sharp. The strongest peak of energy loss can lie far higher. Over 8 eV ε₁ often grazes zero, so the plasmon can be many eV wide, and another zero could have counted. Its energy hasn't been tested against measurement."], "structure": {"cell": {"a": 5.552, "b": 5.775, "c": 7.389}, "sites": [["Y", "4e", 0, 0.25, 0.634], ["Ta", "4c", 0.25, 0.25, 0.25], ["Ir", "4a", 0, 0, 0]], "relaxed_in": "r²SCAN", "starting_structure": "a calculated one from the Open Quantum Materials Database"}, "values": {"unscreened_plasma_energy_of_free_electrons_eV": 4.23, "least_unscreened_plasma_energy_over_polarisations_eV": 3.84, "polarisation_of_plasmon_and_onset": "along a", "lowest_plasmon_eV": 15.74, "interband_onset_eV": null, "reflectance_percent": {"450 nm": 53, "550 nm": 54, "633 nm": 54, "650 nm": 55}, "permittivity_at_633_nm": {"ε1": 1.4, "ε2": 23}, "interband_ε2": {"0.5 eV": 40, "0.75 eV": 37, "1 eV": 31, "1.25 eV": 29, "1.5 eV": 27, "2 eV": 22, "3 eV": 16, "5 eV": 9.4}, "colour_CIELAB": {"L*": 78, "a*": -1, "b*": 1, "C*": 1}, "sunlight_absorbed_by_an_opaque_piece_percent": 43, "daylight_through_a_10_nm_film_percent": 21, "width_of_hyperbolic_range_eV": 0.0, "absorption_of_a_small_sphere_in_water_um2_per_um3": {"400 to 700 nm": 13, "700 to 1350 nm": 5.0}, "mean_interband_ε2_from_800_to_2500_nm": 32}, "ground_state": {"method": "r²SCAN", "program": "dft", "energy_above_hull_meV_per_atom": 95, "magnetic_order": "none"}, "notes_on_the_results": {"notes": ["The free electrons' plasma energy is 4.23 eV (4.9 along a, 3.9 along b and 3.8 along c). The plasmon is given for light polarised along a, where the crystal conducts best. That polarisation's ε₁ first rises through zero at 1.64 eV, but with an ε₂ of 24 that is too damped to count as a plasmon. The lowest zero that is sharp, or has little loss, is the plasmon at 15.74 eV.", "For light polarised along a, the ε₂ of the transitions between bands is already over 1 at 0.3 eV, the lowest energy that is looked at, so no onset is given. A clear window, in which it stays under 1 just above the plasmon, is looked for only where the plasmon lies under 5 eV.", "At 633 nm, by axis, ε is −0.79 + 21i along a, 7.5 + 17i along b and −2.4 + 30i along c. Depending on the polarisation, it reflects 55% along a, 46% along b and 61% along c, a contrast of 15 points.", "The absorption of a small sphere of it in water has no strong, clear peak between 0.5 and 5 eV, but rises to 56 μm² per μm³ by 5 eV. The sphere's plasmon needs ε₁ near −3.5 and a small ε₂.", "From 0.60 eV to 1.64 eV, ε₁ is negative for one polarisation and positive for another, and that is the widest of several such stretches. But to count as hyperbolic it has to be larger in size than ε₂ in both, and no such range is 0.05 eV wide. Within that stretch it comes nearest at 0.84 eV, where ε is −16 + 45i along a, −11 + 30i along b and 14 + 37i along c."]}, "run_times": {"this_property": ["r²SCAN single point with independent-particle optics (6 atoms, 8×8×8 k-mesh, 108 bands, k·p interpolation between the k-points): 91 s on 4 vCPUs (AMD EPYC)."]}}